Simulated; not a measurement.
{"formula": "CsNa2Sn2Cl7", "space_group": "Imm2", "property": "effective masses", "method": {"name": "r²SCAN+rVV10 without spin–orbit coupling or phonons, as the bare bands' conductivity masses, averaged over each edge's carriers at 300 K", "program": "The DFT code and BoltzTraP2 26.3.1", "known_error": "In our tests against HSE06 with spin–orbit coupling, r²SCAN's mean masses were 8% off for the electrons of 12 semiconductors and 13% off for the holes of nine, which were mostly too light."}, "notes": ["A carrier's mass is the harmonic mean over directions.", "The distance to the next band is the least at one k-point, among the states within 0.1 eV of the edge.", "Spin–orbit coupling on its heavy atoms can change the masses markedly.", "Values are capped at 50 mₑ. A heavier mass is only rough, and the interpolation's noise can make it far too light.", "Coordinates of k are in the reciprocal axes of the conventional cell.", "The remaining notes are on the crystal's structure and ground state.", "The gap of a halide in r²SCAN+rVV10 is typically 25 to 35% too narrow, by our tests.", "With spin–orbit coupling a gap in r²SCAN+rVV10 is usually too narrow, so it needn't be nearer the real one than the gap without."], "values": {"electron_mass_mₑ": 0.56, "electron_masses_by_direction_mₑ": {"along a": 0.25, "along c": 0.82, "along b": 48}, "electron_density_of_states_mass_mₑ": 1.4, "effective_density_of_conduction_states_at_300_K_per_cm3": 4.1e+19, "conduction_bottom_at": "zone-boundary point k = (0.5, 0.5, 0.5)", "distance_to_the_next_conduction_band_eV": 0.21, "hole_mass_mₑ": 0.35, "hole_masses_by_direction_mₑ": {"along a": 0.21, "along c": 0.26, "along b": "over 50"}, "hole_density_of_states_mass_mₑ": 0.92, "effective_density_of_valence_states_at_300_K_per_cm3": 2.2e+19, "valence_top_at": "zone-boundary point k = (0.5, 0.5, 0.5)", "distance_to_the_next_valence_band_eV": 0.43}, "structure": {"cell": {"a": 5.564, "b": 21.985, "c": 5.651}, "sites": [["Cs", "2a", 0, 0, 0], ["Na", "4d", 0, 0.251, 0.4768], ["Sn", "4d", 0, 0.3766, 0.997], ["Cl", "2b", 0, 0.5, 1.0073], ["Cl", "4d", 0, 0.1207, 0.4818], ["Cl", "4d", 0, 0.2466, 0.9727], ["Cl", "4d", 0, 0.3814, 0.5398]], "relaxed_in": "r²SCAN+rVV10", "starting_structure": "a calculated one from the Alexandria database"}, "ground_state": {"method": "r²SCAN+rVV10", "program": "dft", "energy_above_hull_meV_per_atom": 40, "magnetic_order": "none"}, "notes_on_the_results": {"notes": ["Holes, whose edge lies at the zone-boundary point k = (0.5, 0.5, 0.5): 0.21 mₑ along a, 0.26 along c and 26000 along b, with a harmonic mean of 0.35. Their density-of-states mass, with all bands and valleys, is 0.92 mₑ. At the edge's own wavevector, the next band lies 0.43 eV lower. Among the states within 0.1 eV of the edge, that vertical distance is no smaller."]}, "run_times": {"this_property": ["r²SCAN+rVV10 single point with band energies, 6 runs (12 atoms, 32 k-points): from 9 s (bands at 40 k-points) to 41 s (bands at 320 k-points) on 16 vCPUs (Intel Xeon), summing to 2.8 min.", "r²SCAN+rVV10 single point with band energies (12 atoms, 32 k-points, bands at 1 k-point): 15 s on 4 vCPUs (Intel Xeon).", "BoltzTraP2, band interpolation and Boltzmann transport (12 atoms, 6 bands, 645 irreducible k-points): 12 s on 4 vCPUs (AMD EPYC).", "Together these used 47 vCPU-minutes."]}}